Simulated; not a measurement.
{"formula": "CaPdIn4", "space_group": "Cmcm", "property": "surface energy and work function", "of": {"face": "(1 0 0)", "termination": "CaPdIn4, with CaPdIn4 at 2.25 Å beneath it as cut"}, "method": {"name": "r²SCAN on a slab", "program": "dft", "known_error": "In our r²SCAN tests, work functions were 0.2 eV too low on average and up to 0.7 (37 faces of 16 crystals), and five elements' mean surface energies within 21% of measurement; compounds' are untested."}, "notes": ["The surface stress is rough: in our test on one face of a metal, it went from 0.8 to 1.9 N/m with the mesh and the thickness.", "The cut breaks 15.8 In–In (3.13 to 3.35 Å), 12.7 Ca–In (3.32 to 3.63 Å), 6.3 Pd–In (2.80 Å) and 3.2 Ca–Pd (3.32 Å) bonds per nm², for the two new faces together.", "The slab is bare and stoichiometric. A learned potential (PET-OMat) chose its cut and starting positions, from which r²SCAN relaxed it. A reconstruction may have been missed, and no other thickness was tried."], "structure": {"cell": {"a": 4.491, "b": 16.724, "c": 7.55}, "sites": [["Ca", "4c", 0, 0.3724, 0.25], ["Pd", "4c", 0, 0.7263, 0.25], ["In", "4a", 0, 0, 0], ["In", "4c", 0, 0.5655, 0.25], ["In", "8f", 0, 0.183, 0.0495]], "relaxed_in": "r²SCAN", "starting_structure": "a calculated one from the Materials Project", "slab": {"atoms": 60, "thickness_A": 11.2, "surface_cell": {"a": 7.55, "b": 16.72, "gamma": 90.0}}}, "values": {"surface_energy_J_per_m2": 0.83, "work_function_eV": 4.06, "tensile_surface_stress_averaged_over_directions_N_per_m": 1.2, "outer_atoms_move_out_from_slab_middle_A": {"In": {"least": -0.09, "greatest": 0.18}, "Ca": -0.1, "Pd": -0.13}}, "ground_state": {"method": "r²SCAN", "program": "dft", "energy_above_hull_meV_per_atom": 11, "magnetic_order": "none"}, "run_times": {"this_property": ["The learned potential PET-OMat, first guess at the structure, which DFT may not use (12 atoms): 12 s on 4 vCPUs (AMD EPYC).", "The learned potential PET-OMat, screening and relaxations of candidate slabs, 3 runs (at most 112 atoms): from 36 s (1 face) to 4.7 min (14 faces) on 16 vCPUs, summing to 6.1 min.", "r²SCAN relaxation in a fixed cell, 4 runs (cell with vacuum, 5 steps): from 44 s (24 atoms, 45 k-points) to 2.1 min (48 atoms, 20 k-points) on 16 vCPUs (AMD EPYC), summing to 4.9 min.", "r²SCAN single point, 8 runs: from 30 s (12 atoms, 832 k-points) to 1.8 min (48 atoms, 35 k-points, cell with vacuum) on 16 vCPUs (AMD EPYC), summing to 9.4 min.", "Together these used 5.4 vCPU-hours.", "These runs were for 4 cuts of its faces together."]}}